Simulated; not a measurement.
{"formula": "Ca2Mg6Zn", "space_group": "C2/m", "property": "plasma frequency and Fermi velocity", "method": {"name": "r²SCAN", "program": "The DFT code and BoltzTraP2 26.3.1", "known_error": "In our tests on 28 metals, its plasma frequencies missed the measured ones by 13% in the median and were mostly too high, most of all in the magnets Fe and FeSn, at 1.7 and 2.6 times the measured."}, "notes": ["BoltzTraP2 interpolated the bands from 5132 irreducible k-points. The sums over the Fermi surface are at 300 K, without spin–orbit coupling. The plasma frequency is Drude's, unscreened. All electrons are taken to have one mean free path λ, which isn't calculated. Correlations that make electrons heavier are left out."], "values": {"plasma_frequency_eV": 4.55, "rms_fermi_velocity_1e5_m_per_s": 6.56, "resistivity_times_mean_free_path_1e-16_ohm_m2": 16.5, "lowest_plasma_frequency_eV": 4.03, "highest_plasma_frequency_eV": 4.91, "resistivity_times_mean_free_path_along_best_axis_1e-16_ohm_m2": 14.7, "resistivity_times_mean_free_path_along_worst_axis_1e-16_ohm_m2": 20.0}, "structure": {"cell": {"a": 10.39, "b": 6.478, "c": 6.906, "beta": 98.51}, "sites": [["Ca", "4i", 0.3393, 0, 0.1177], ["Mg", "4i", 0.1359, 0, 0.6979], ["Mg", "8j", 0.1124, 0.2624, 0.3441], ["Zn", "2a", 0, 0, 0]], "relaxed_in": "r²SCAN", "starting_structure": "a calculated one from the Alexandria database"}, "ground_state": {"method": "r²SCAN", "program": "dft", "energy_above_hull_meV_per_atom": 73, "magnetic_order": "none"}, "notes_on_the_results": {"notes": ["The plasma frequency is 4.91 eV normal to the ab plane, 4.66 along b and 4.03 along a, with a root mean square of 4.55. On their own k-mesh, these sums have 0.47 states per eV and atom at the Fermi level.", "The resistivity times λ is 14.7 × 10⁻¹⁶ Ω m² at 4° from the normal to the ab plane, 15.6 along b and 20.0 at 4° from a, with a harmonic mean of 16.5."]}, "run_times": {"this_property": ["r²SCAN single point with band energies, 10 runs (9 atoms, 216 k-points): from 12 s (bands at 114 k-points) to 39 s (bands at 2,566 k-points) on 16 vCPUs (AMD EPYC), summing to 3.5 min.", "BoltzTraP2, band interpolation and Boltzmann transport, 4 runs (9 atoms, 7 bands): from 6 s (114 irreducible k-points) to 23 s (1,859 irreducible k-points) on 4 vCPUs (AMD EPYC), summing to 47 s.", "BoltzTraP2, band interpolation and Boltzmann transport (9 atoms, 7 bands, 5,132 irreducible k-points): 69 s on 32 vCPUs (AMD EPYC).", "Together these used 95 vCPU-minutes."]}}